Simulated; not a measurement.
{"formula": "BaRh4Si4", "space_group": "I4/m", "property": "relaxed structure and formation energy", "method": {"name": "r²SCAN", "program": "dft", "known_error": "On alloys and other crystals with few anions or none in our tests, it missed measured formation enthalpies by 0.05 eV per atom and volumes by 1.5% on average. Its competing phases and elements may have used any of our builds. Put on one zero, their energies agreed within 0.13 meV per atom in nine of ten, but about one magnetic run in fifty ended in another state."}, "notes": ["A learned potential took the relaxation's first steps, and DFT finished it. No distortion of lower symmetry was looked for, except any that an order of spins or orbitals brings, so the crystal may be unstable against one.", "The hull is built from a list of measured and predicted phases of these elements, in the same method. Most of those were relaxed by a learned potential and then loosely by DFT, which in a few left the potential's cell as it was.", "In our tests the cohesive energies of 22 transition metals missed by 0.4 eV per atom on average, and a compound carries its elements' errors in proportion.", "The states at the Fermi level are averaged over about 0.1 eV.", "The formation energy is relative to bcc Ba, fcc Rh and diamond Si.", "Our list of phases has no other structure of this formula, so none was compared."], "structure": {"cell": {"a": 8.724, "c": 4.12}, "sites": [["Ba", "2a", 0, 0, 0], ["Rh", "8h", 0.1448, 0.4105, 0], ["Si", "8h", 0.2197, 0.666, 0]], "relaxed_in": "r²SCAN", "before_relaxation": {"source": "a calculated one from the Alexandria database", "space_group": "I4/m", "cell": {"a": 8.756, "c": 4.184}, "sites": [["Ba", "2a", 0, 0, 0], ["Rh", "8h", 0.1445, 0.4086, 0], ["Si", "8h", 0.2192, 0.6647, 0]]}}, "values": {"formation_energy_eV_per_atom": -0.859, "energy_above_hull_meV_per_atom": 50, "cohesive_energy_eV_per_atom": 5.58, "band_gap_eV": 0.0, "states_at_fermi_level_per_eV_per_atom": 0.36, "unenhanced_sommerfeld_coefficient_mJ_per_K2_per_mol_of_atoms": 0.86, "density_g_per_cm3": 7.0, "volume_Å3_per_atom": 17.42, "magnetic_order": "none", "dimensions_of_bonding": 3, "is_polar": false, "nearest_neighbours_Å": {"Rh–Si": 2.32, "Ba–Si": 3.49}, "neighbours": {"Ba": "12 Si (4 at 3.49 and 8 at 3.51 Å), 12 Rh at 3.80 Å and 2 Ba at 4.12 Å", "Rh": "4 Si (1 at 2.32, 1 at 2.34 and 2 at 2.36 Å), 5 Rh (4 at 2.94 and 1 at 2.97 Å) and 3 Ba at 3.80 Å [1 more Si at 3.25 Å]", "Si": "4 Rh (1 at 2.32, 1 at 2.34 and 2 at 2.36 Å), 2 Si at 2.58 Å and 3 Ba (1 at 3.49 and 2 at 3.51 Å) [1 more Rh at 3.25 Å]"}, "lowest_mixture_of_other_formulas": [{"formula": "BaRh2Si2", "space_group": "P2_1/c", "share_of_atoms": 0.556, "formation_energy_eV_per_atom": -0.959, "structure_is_from": "the Materials Project"}, {"formula": "RhSi", "space_group": "Pnma", "share_of_atoms": 0.444, "formation_energy_eV_per_atom": -0.846, "structure_is_from": "the Materials Project"}], "energy_above_that_mixture_meV_per_atom": 50}, "notes_on_the_results": {"notes": ["No lower state came from starting with parallel spins."]}, "run_times": {"relaxation_and_ground_state": ["The learned potential PET-MAD, first guess at the structure, which DFT may not use (9 atoms): 17 s on 4 vCPUs (AMD EPYC).", "r²SCAN single point, 5 runs (9 atoms): from 7 s (192 k-points, light settings) to 13 s (648 k-points) on 4 vCPUs (AMD EPYC), summing to 48 s.", "r²SCAN relaxation (9 atoms, 320 k-points, 6 steps): 9 s on 16 vCPUs (AMD EPYC).", "r²SCAN single point with band energies (9 atoms, 320 k-points, bands at 194 k-points): 8 s on 16 vCPUs (AMD EPYC).", "Together these used 8.9 vCPU-minutes."]}}